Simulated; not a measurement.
{"formula": "MoSe2", "space_group": "P6_3/mmc", "property": "core-level shift in X-ray photoemission", "of": {"line": "Se 3d", "reference": "2H-NbSe₂, in space group 194"}, "method": {"name": "r²SCAN without spin–orbit coupling, with a core electron taken out of one atom in a supercell of 54 atoms, and the valence electrons relaxed (ΔSCF). Our own script subtracts the reference crystal's result", "program": "VASP 6.6.1, with our DFT code and pydefect 0.10.1 for a charged supercell's images", "known_error": "In our tests on 31 lines of mostly covalent crystals with a gap and no oxygen or halogen, it missed the measured shifts by 0.3 eV on average, usually too high, and by about 0.9 in diamond, AlN and ZnS, while in ionic oxides most shifts were about 1 eV too high."}, "notes": ["The hole leaves the supercell charged. The screening part includes a correction of +0.12 eV for its periodic images, with the electrons' permittivity of 6.8 to 16.0 that our DFT code gives in r²SCAN.", "Counted from the valence band's top, as the known error's measurements of such crystals are too, a shift tells as much of that top as of the atom's charge. Counted from the Fermi level, as most spectra are, the line would lie higher by up to that top's real distance from the conduction band. The top is r²SCAN's, whose error differs between kinds of state, so a small shift between two crystals with unlike tops may be the functional's.", "A positive shift is a higher binding energy than the reference's. The initial-state part is from the level's depth in the ground state, and the screening part is positive where the hole is screened less well than in the reference. Satellites, vibrations and surfaces are left out.", "The level's depth is from the crystal's own cell, and the screening part from two runs of the supercell with the same settings, with the hole and without. There the hole's atom is a species of its own, and the others may have softer PAW files.", "The reference was calculated at its measured structure."], "caution": "The crystal's structure or ground state is in some doubt; see the notes after the results.", "values": {"binding_energy_from_the_valence_band_top_eV": 53.97, "binding_energy_shift_eV": 0.87, "initial_state_part_eV": 0.57, "screening_part_eV": 0.3, "counted_from": "the valence band's top", "reference_counted_from": "the Fermi level"}, "structure": {"cell": {"a": 3.305, "c": 13.092}, "sites": [["Mo", "2c", "1/3", "2/3", 0.25], ["Se", "4f", "1/3", "2/3", 0.6234]], "relaxed_in": "r²SCAN+rVV10", "starting_structure": "a calculated one from the Materials Project"}, "ground_state": {"method": "r²SCAN+rVV10", "program": "our DFT code", "energy_above_hull_meV_per_atom": 0, "magnetic_order": "none"}, "notes_on_the_results": {"notes": ["The remaining notes are on the crystal's structure and ground state.", "At its size, the gap in r²SCAN+rVV10 is typically 20 to 40% too narrow, by our tests, and can be under half the real one."]}, "run_times": {"this_property": ["Our DFT code, r²SCAN DFPT permittivity and Born charges with their ground state (6 atoms, 363 k-points, 363-point k-mesh for the density and further k-points of its own for the field's response): 10 s on 16 vCPUs (AMD EPYC).", "pydefect, image-charge correction: 2 s on 4 vCPUs (AMD EPYC).", "Its runs, timed or not, include those on its reference."]}}